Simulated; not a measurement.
{"formula": "ZrSeS", "space_group": "P3m1", "property": "cell", "units": {"volume": "Å³ per atom", "a": "Å", "c": "Å"}, "notes": ["A calculated cell leaves out zero-point and thermal expansion, unless its method names them.", "The starting structure is a calculated one from the Materials Project, with 3 atoms in the primitive cell.", "Real crystals have S and Se mixed at random. This is an ordered model, with S on one side of each layer and Se on the other.", "A method without structure_from relaxed the crystal itself. Its time sums all of its runs on this crystal, with any search of magnetic orders. A method with structure_from starts from that ground state, whose runs its time leaves out, and so does one with relaxed_again_from, which then relaxes the crystal by its own method. Runs on elements and free atoms, which many crystals share, are mostly left out too. Machines differ, so like runs' times can differ severalfold. K-points are counted before symmetry."], "caution": "Some of these results are doubtful; see the notes after them.", "calculated": {"the local density approximation": [{"method": "LDA", "program": "our DFT code", "values": {"volume": 22.32, "a": 3.646, "c": 5.817}, "vCPU_hours": 0.046, "longest_run": "Our DFT code, LDA relaxation (3 atoms, 700 k-points, 4 steps): 8 s on 4 vCPUs (AMD EPYC)"}], "GGAs": [{"method": "BLYP", "program": "our DFT code", "caution": "Some of these results are doubtful; see the notes after them.", "values": {"volume": 46.74, "a": 3.827, "c": 11.057}, "vCPU_hours": 0.094, "longest_run": "Our DFT code, BLYP relaxation, unconverged (3 atoms, 288 k-points, 30 steps): 50 s on 4 vCPUs (AMD EPYC)"}, {"method": "PBE", "program": "VASP 6.6.1", "values": {"volume": 27.74, "a": 3.742, "c": 6.861}}, {"method": "PBE", "program": "our DFT code", "values": {"volume": 27.79, "a": 3.741, "c": 6.88}, "vCPU_hours": 0.046, "longest_run": "Our DFT code, PBE relaxation (3 atoms, 288 k-points, 9 steps): 10 s on 4 vCPUs (AMD EPYC)"}, {"method": "PBEsol", "program": "our DFT code", "values": {"volume": 23.53, "a": 3.679, "c": 6.024}, "vCPU_hours": 0.044, "longest_run": "Our DFT code, PBEsol relaxation (3 atoms, 288 k-points, 7 steps): 8 s on 4 vCPUs (AMD EPYC)"}, {"method": "PBEsol", "program": "VASP 6.6.1", "values": {"volume": 23.57, "a": 3.682, "c": 6.025}}, {"method": "revPBE", "program": "our DFT code", "caution": "Some of these results are doubtful; see the notes after them.", "values": {"volume": 35.88, "a": 3.769, "c": 8.752}, "vCPU_hours": 0.071, "longest_run": "Our DFT code, revPBE relaxation (3 atoms, 288 k-points, 16 steps): 23 s on 4 vCPUs (AMD EPYC)"}, {"method": "RPBE", "program": "our DFT code", "caution": "Some of these results are doubtful; see the notes after them.", "values": {"volume": 32.75, "a": 3.778, "c": 7.947}, "vCPU_hours": 0.058, "longest_run": "Our DFT code, RPBE relaxation (3 atoms, 288 k-points, 10 steps): 12 s on 4 vCPUs (AMD EPYC)"}], "GGAs with dispersion forces": [{"method": "BEEF-vdW", "program": "VASP 6.6.1", "values": {"volume": 26.4, "a": 3.754, "c": 6.489}}, {"method": "optB86b-vdW", "program": "VASP 6.6.1", "values": {"volume": 23.82, "a": 3.709, "c": 5.999}}, {"method": "optB88-vdW", "program": "VASP 6.6.1", "values": {"volume": 24.34, "a": 3.736, "c": 6.042}}, {"method": "PBE+D3", "program": "our DFT code", "values": {"volume": 23.09, "a": 3.686, "c": 5.886}, "vCPU_hours": 0.041, "longest_run": "Our DFT code, PBE+D3 relaxation (3 atoms, 700 k-points, 4 steps): 8 s on 4 vCPUs (AMD EPYC)"}, {"method": "rev-vdW-DF2", "program": "VASP 6.6.1", "values": {"volume": 23.83, "a": 3.712, "c": 5.991}}, {"method": "revPBE+D3", "program": "our DFT code", "values": {"volume": 22.24, "a": 3.661, "c": 5.75}, "vCPU_hours": 0.062, "longest_run": "Our DFT code, revPBE+D3 relaxation (3 atoms, 700 k-points, 6 steps): 9 s on 4 vCPUs (AMD EPYC)"}, {"method": "rVV10", "program": "VASP 6.6.1", "values": {"volume": 24.61, "a": 3.765, "c": 6.014}}, {"method": "vdW-DF-cx", "program": "VASP 6.6.1", "values": {"volume": 23.36, "a": 3.689, "c": 5.947}}, {"method": "vdW-DF2", "program": "VASP 6.6.1", "values": {"volume": 26.7, "a": 3.846, "c": 6.253}}, {"method": "vdW-DF3-opt2", "program": "VASP 6.6.1", "values": {"volume": 23.58, "a": 3.705, "c": 5.953}}], "meta-GGAs": [{"method": "LAK", "program": "VASP 6.6.1", "values": {"volume": 25.92, "a": 3.799, "c": 6.224}}, {"method": "MS2", "program": "VASP 6.6.1", "values": {"volume": 25.61, "a": 3.73, "c": 6.379}}, {"method": "OFR2", "program": "VASP 6.6.1", "values": {"volume": 24.14, "a": 3.709, "c": 6.08}}, {"method": "revTPSS", "program": "VASP 6.6.1", "values": {"volume": 25.36, "a": 3.713, "c": 6.374}}, {"method": "r²SCAN", "program": "our DFT code", "values": {"volume": 25.45, "a": 3.75, "c": 6.271}, "vCPU_hours": 0.037, "longest_run": "Our DFT code, r²SCAN relaxation (3 atoms, 576 k-points, 5 steps): 9 s on 4 vCPUs (AMD EPYC)"}, {"method": "r²SCAN", "program": "VASP 6.6.1", "values": {"volume": 25.42, "a": 3.75, "c": 6.263}}, {"method": "r²SCAN", "program": "ABINIT 10.8.3", "values": {"volume": 25.41, "a": 3.748, "c": 6.266}}, {"method": "r²SCAN+D3", "program": "our DFT code", "values": {"volume": 24.12, "a": 3.728, "c": 6.014}, "vCPU_hours": 0.063, "longest_run": "Our DFT code, r²SCAN+D3 relaxation (3 atoms, 288 k-points, 7 steps): 10 s on 4 vCPUs (AMD EPYC)"}, {"method": "r²SCAN+D4", "program": "our DFT code", "values": {"volume": 24.63, "a": 3.738, "c": 6.108}, "vCPU_hours": 0.063, "longest_run": "Our DFT code, r²SCAN+D4 relaxation (3 atoms, 288 k-points, 5 steps): 14 s on 4 vCPUs (Intel Xeon Platinum 8259CL)"}, {"method": "r²SCAN+rVV10", "program": "our DFT code", "values": {"volume": 24.23, "a": 3.731, "c": 6.029}, "vCPU_hours": 0.094, "longest_run": "Our DFT code, r²SCAN+rVV10 relaxation (3 atoms, 288 k-points, 7 steps): 17 s on 4 vCPUs (Intel Xeon Platinum 8259CL)"}, {"method": "r²SCAN-L", "program": "VASP 6.6.1", "values": {"volume": 25.2, "a": 3.742, "c": 6.234}}, {"method": "SCAN", "program": "VASP 6.6.1", "values": {"volume": 25.02, "a": 3.746, "c": 6.176}}], "hybrid functionals": [{"method": "B3LYP", "program": "our DFT code", "caution": "Some of these results are doubtful; see the notes after them.", "values": {"volume": 42.66, "a": 3.8, "c": 10.232}, "vCPU_hours": 0.57, "longest_run": "Our DFT code, B3LYP relaxation (3 atoms, 75 k-points, 23 steps): 63 s on 16 vCPUs (Intel Xeon)"}, {"method": "HSE06", "program": "our DFT code", "values": {"volume": 27.05, "a": 3.734, "c": 6.721}, "vCPU_hours": 0.23, "longest_run": "Our DFT code, r²SCAN relaxation (3 atoms, 576 k-points, 8 steps): 13 s on 4 vCPUs (AMD EPYC)"}, {"method": "HSE06", "program": "VASP 6.6.1", "values": {"volume": 27.41, "a": 3.736, "c": 6.802}}, {"method": "HSE06+D3", "program": "our DFT code", "values": {"volume": 22.59, "a": 3.676, "c": 5.791}, "vCPU_hours": 0.3, "longest_run": "Our DFT code, HSE06 single point with band energies (3 atoms, 288 k-points, bands at 2 k-points): 27 s on 16 vCPUs (AMD EPYC)"}, {"method": "HSEsol", "program": "our DFT code", "values": {"volume": 24.2, "a": 3.697, "c": 6.132}, "vCPU_hours": 0.55, "longest_run": "Our DFT code, HSEsol relaxation (3 atoms, 75 k-points, 9 steps): 80 s on 16 vCPUs (AMD EPYC)"}, {"method": "PBE0", "program": "our DFT code", "values": {"volume": 27.1, "a": 3.733, "c": 6.737}, "vCPU_hours": 0.25, "longest_run": "Our DFT code, PBE0 relaxation (3 atoms, 75 k-points, 7 steps): 13 s on 16 vCPUs (AMD EPYC)"}, {"method": "r²SCAN0", "program": "our DFT code", "values": {"volume": 25.46, "a": 3.741, "c": 6.301}, "vCPU_hours": 0.25, "longest_run": "Our DFT code, r²SCAN0 single point with band energies (3 atoms, 243 k-points, bands at 2 k-points): 18 s on 16 vCPUs (AMD EPYC)"}, {"method": "r²SCANh", "program": "our DFT code", "values": {"volume": 25.39, "a": 3.746, "c": 6.27}, "vCPU_hours": 0.28, "longest_run": "Our DFT code, r²SCANh single point with band energies (3 atoms, 243 k-points, bands at 1 k-point): 21 s on 16 vCPUs (Intel Xeon)"}]}, "without_a_value": [{"methods": ["AM05 in VASP"], "why": "It gave no result. The electrons did not reach self-consistency."}], "notes_on_the_results": {"notes_on_several_methods": [{"methods": ["BLYP", "revPBE", "RPBE", "B3LYP"], "note": "Its relaxation moved far from the starting structure, so its bonding may differ from the real crystal's."}, {"methods": ["BLYP", "revPBE", "RPBE", "B3LYP"], "note": "Its layers, chains or molecules are all but unbound in this functional, so its volume probably depends on where the relaxation stopped."}]}}